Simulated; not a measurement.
{"property": "core-level binding energies and their shifts (XPS)", "surface": "amorphous Ta₂O₅ with 4.7 OH per nm²", "species": "What this step leaves on the surface.", "step": "Co-reactant's ligand exchange, on amorphous Ta₂O₅ with 4.7 OH per nm²: first HfCl₄ binds at O–H and loses Cl as HCl; and in this step H₂O replaces the grafted group's Cl with OH, releasing HCl", "equation": "O–HfCl₃* + H₂O → O–HfCl₂(OH)* + HCl", "notation": "A star marks what is bound to the surface. The atoms before a grafted atom count the surface's hydrogens that its ligands have taken, and it may be bonded to more.", "molecules": ["HfCl₄, hafnium tetrachloride", "H₂O, water", "HCl, hydrogen chloride"], "structure_from": "r²SCAN+rVV10 in our DFT code relaxed it, after a search with a learned potential. In that functional the step's energy is +0.11 eV, where a negative one is downhill. That doesn't show that the step occurs, and the product may have lower forms.", "series": ["Core levels after a step on several surfaces: first HfCl₄ binds at X–H and loses Cl as HCl; and in this step H₂O replaces the grafted group's Cl with OH, releasing HCl, changing the surface", "Core levels after a step on amorphous Ta₂O₅ with 4.7 OH per nm²: first MCl₄ binds at O–H and loses Cl as HCl; and in this step H₂O replaces the grafted group's Cl with OH, releasing HCl, changing the central atom M", "Core levels after a step on amorphous Ta₂O₅ with 4.7 OH per nm²: first HfL₄ binds at O–H and loses L as HL; and in this step H₂O replaces the grafted group's L with OH, releasing HL, changing the ligand L"], "slab": "The slab was cut from a glass that the learned potential PET-MAD-S 1.6 quenched from the melt, and that r²SCAN+rVV10 relaxed to zero stress. Its lower part is held, and carries three split water molecules. That potential placed the water, and annealed the slab, and r²SCAN+rVV10 then chose among several forms. Here its cell has 67 O, 24 Ta, 12 H, Hf and 2 Cl in all, on 1.27 nm², which makes 0.79 of the added species per nm². This is one patch of 1.3 nm² of one glass, whose sites differ from each other and from other patches'. The clean face is metastable, as a rearranged form of a slab of 102 atoms lies about 1.0 eV lower in r²SCAN+rVV10.", "definition": "A binding energy is the energy that takes one electron out of that atom's core shell, with the other electrons relaxed and the nuclei held, as in the main line of an X-ray photoelectron spectrum (XPS). It counts from the clean face's vacuum level, with the substrate's own lines held where they are on the clean face, as spectra are aligned in practice. A measured spectrum counts from the sample's Fermi level, and so lies several eV lower, so it's the distances between the lines here, the substrate's included, that compare with one. A shift is this line less the other, so that a positive one is a higher binding energy. Its initial-state part is the change in the depth of the shell's Kohn–Sham level without a hole, and its final-state part is the rest, which is negative where the hole is better screened. Satellites, multiplets and vibrations are left out.", "method": "Plane-wave PAW DFT in VASP 6.6.1, in r²SCAN, HSE06 and PBEsol, all on that one structure, with a cutoff of 450 eV, real-space projectors, Gaussian smearing of 0.05 eV, the Γ point, and the Coulomb kernel cut off across the vacuum. The PAW files are O, Ta_pv, H, Hf_sv_GW and Cl_GW. Each energy is the difference of two self-consistent total energies, with and without the hole (ΔSCF). The hole is spherical and has no spin, and the rest of the core is frozen. The runs have no spin. The electron leaves the slab. Our own classical correction turns the thin slab, with a hole in every cell, into a thick solid with one hole. It treats the hole as a charge in a layered dielectric (after Komsa and Pasquarello, Phys. Rev. Lett. 110, 095505, 2013), whose permittivity is the slab's own answer to a field in r²SCAN. With a hole the bands' fillings are held, with few or no empty bands, so VASP's warnings of too few bands and of their order are expected. The energy is minimised until a step gains under 3 meV, or for at most 16 steps (twice, if those still gain over 30), in PBEsol from the ground state's orbitals, and then in each other functional from the last one's. That aims at the state which grows out of the ground state, though where the hole pulls an empty level down, electrons can drift into it. Charges are Bader's, from critic2, and count the hole's own. They're only a rough guide to a shift, since a hole makes its atom's basin swell, and the border between two atoms of one element moves easily. So a species' gain of Bader electrons overstates what the hole draws from the slab, most of all where its atom is bonded to the surface. A bond here is a distance within about 0.4 Å of the sum of two covalent radii.", "scale": "The calculation gives only differences, so each functional is made to match one measured line of each element, which no shift depends on: Hf 4f7/2 at 14.2 eV from the Fermi level in hafnium (as given by the X-Ray Data Booklet), with HSE06 made to match r²SCAN on HfCl4 gas instead; Cl 2p3/2 at 207.39 eV in HCl gas (as given by Beach, 1985); O 1s at 539.9 eV in H2O gas (as given by Ozaki et al., 2016); Ta 4f7/2 at 21.6 eV from the Fermi level in tantalum (as given by the X-Ray Data Booklet), with HSE06 made to match r²SCAN on TaCl5 gas instead. ", "known_errors": "Our lab check was on OH, water and small molecules on oxides, half of them on TiO₂. r²SCAN missed 14 measured shifts between two lines of one element in one sample by 0.30 eV on average, or 11% of their mean size (HSE06 by 0.31 eV and PBEsol by 0.29 eV), and by 1.1 at most, and had the right sign in 14 of the 14 of 0.2 eV or more. It missed 4 distances between lines of unlike elements by 0.34 eV on average, or 0.16% (HSE06 by 0.26 eV and PBEsol by 0.53 eV), and by 0.5 at most. That met our own marks. It had no case like this one, with such a species on this sort of substrate, so these values' errors may be larger. A transition metal's own line in a compound is less sure: r²SCAN missed 6 measured shifts of Ti, Cr, Fe and Co between gases by 0.45 eV on average, or 18% (HSE06 by 0.30 eV). The scale of Hf and Ta is set in a metallic crystal, and carries over to other materials less well. On such scales r²SCAN's binding energies of gases were off from measurements by -0.1 to +0.1 eV for Sn, -1.2 to -0.3 eV for Ti, -1.1 to -0.3 eV for Cr, +0.3 to +0.4 eV for Fe and +0.2 to +0.9 eV for Co (at most 0.3%), and no other element was tested. A distance between such a line and another element's has that error too, and shifts between like compounds should be surer. On the molecules by which we chose the PAW files, r²SCAN's shifts differed on average from those of all-electron PySCF, whose whole core relaxes, by 0.04 eV for Hf (2%; 3 molecules; 0.25 eV in the final-state part alone), 0.09 eV for Cl (3%; 7 molecules; 0.03 eV in the final-state part alone), 0.03 eV for O (2%; 8 molecules; 0.05 eV in the final-state part alone) and 0.19 eV for Ta (6%; 3 molecules; 0.07 eV in the final-state part alone). In tests on a few insulators and semiconductors, a line moved by 0.03 eV on average and 0.16 at most with the holes twice as far apart, at the same coverage (21 holes, in PBEsol); by 0.03 eV on average and 0.10 at most with a thicker slab (9 holes, in PBEsol); by 0.01 eV on average and 0.08 at most with a finer k-mesh (15 holes, in PBEsol); by 0.03 eV on average and 0.13 at most with a cutoff of 600 eV and exact projectors (9 holes, in r²SCAN). Between our thin slabs of one compound, the distance of the substrate's own lines from each other varies by up to about 0.4 eV (0.7 in SrTiO₃). No shift of a surface species from a free molecule was checked against measurements, and such a one also has the error of the face's vacuum level. The lines are for this coverage, and include the field of the species in the other cells. In three PBEsol tests outside metals, a quarter of the coverage moved a line by 0.14 to 0.37 eV, or 14 to 27% of the species' change to the vacuum level. A line also depends on its structure: bonds 0.02 Å shorter moved one molecule's Hf 4f by 0.22 eV.", "doubts_on_the_structure": ["Each line's atom is described by its bonds in the structure that was used."], "substrate": {"about": "Its own lines are of a hole on one atom near the clean slab's middle, which is only 6 Å under its outermost atoms, moved by their initial-state shifts to the mean of that element's atoms there.", "binding_energy_eV": {"Ta 4f7/2": {"r²SCAN": 31.09, "HSE06": 31.19, "PBEsol": 30.48}, "O 1s": {"r²SCAN": 535.23, "HSE06": 535.32, "PBEsol": 535.34}}, "standard_deviation_of_those_atoms'_levels_in_r²SCAN_eV": {"Ta": 0.24, "O": 0.39}, "electronic_permittivity_in_the_slab's_middle_in_r²SCAN": 4.7, "change_of_the_vacuum_level_from_the_clean_face's_in_r²SCAN_eV": 1.1}, "lines": [{"line": "Hf 4f7/2", "atom": "Hf1", "which_is": "Hf in Cl2HHfO, bonded to O and 2 Cl, and to 3 O of the surface", "atoms_like_it_with_itself": 1, "bond_lengths_ang": {"O": [2.0], "Cl": [2.35, 2.47], "surface O": [2.1, 2.16, 2.23]}, "height_over_the_clean_face's_outermost_heavy_atom_ang": 0.0, "binding_energy_eV": {"r²SCAN": 21.7, "HSE06": 21.74, "PBEsol": 21.29}, "shifts": [{"from": "free HfCl4's Hf bonded to 4 Cl", "eV": {"r²SCAN": -2.57, "HSE06": -2.53, "PBEsol": -2.6}, "initial-state_part_in_r²SCAN_eV": -1.59, "final-state_part_in_r²SCAN_eV": -0.98}], "in_r²SCAN": {"bader_charge_without_and_with_the_hole_e": [2.58, 2.67], "species'_gain_of_bader_electrons_with_the_hole": 0.39, "correction_for_the_hole's_images_already_included_eV": 2.76}}, {"line": "Cl 2p3/2", "atom": "Cl2", "which_is": "Cl in Cl2HHfO, bonded to Hf", "atoms_like_it_with_itself": 2, "bond_lengths_ang": {"Hf": [2.47]}, "hydrogen_bonds": ["accepted from O, 2.41 Å from the H"], "height_over_the_clean_face's_outermost_heavy_atom_ang": 0.4, "binding_energy_eV": {"r²SCAN": 203.07, "HSE06": 203.09, "PBEsol": 203.1}, "shifts": [{"from": "free HfCl4's Cl bonded to Hf", "eV": {"r²SCAN": -3.06, "HSE06": -3.06, "PBEsol": -3.04}, "initial-state_part_in_r²SCAN_eV": -2.03, "final-state_part_in_r²SCAN_eV": -1.03}], "in_r²SCAN": {"bader_charge_without_and_with_the_hole_e": [-0.7, 0.05], "species'_gain_of_bader_electrons_with_the_hole": 0.17, "correction_for_the_hole's_images_already_included_eV": 2.77}}, {"line": "O 1s", "atom": "O3", "which_is": "O in Cl2HHfO, bonded to H and Hf", "atoms_like_it_with_itself": 1, "bond_lengths_ang": {"H": [0.96], "Hf": [2.0]}, "hydrogen_bonds": ["accepted from O, 1.54 Å from the H"], "height_over_the_clean_face's_outermost_heavy_atom_ang": 0.0, "binding_energy_eV": {"r²SCAN": 536.16, "HSE06": 536.15, "PBEsol": 536.18}, "shifts": [{"from": "the substrate's own line", "eV": {"r²SCAN": 0.92, "HSE06": 0.83, "PBEsol": 0.83}, "initial-state_part_in_r²SCAN_eV": -0.4, "final-state_part_in_r²SCAN_eV": 1.32}, {"from": "free H2O's O bonded to 2 H", "eV": {"r²SCAN": -3.74, "HSE06": -3.75, "PBEsol": -3.73}, "initial-state_part_in_r²SCAN_eV": -0.63, "final-state_part_in_r²SCAN_eV": -3.11}], "in_r²SCAN": {"bader_charge_without_and_with_the_hole_e": [-1.3, -0.79], "species'_gain_of_bader_electrons_with_the_hole": 0.2, "correction_for_the_hole's_images_already_included_eV": 2.73}}, {"line": "O 1s", "atom": "O4", "which_is": "surface O bonded to H and Ta, and to Hf of the species", "atoms_like_it_with_itself": 2, "bond_lengths_ang": {"H": [0.97], "Ta": [2.09], "species Hf": [2.16]}, "height_over_the_clean_face's_outermost_heavy_atom_ang": -0.9, "binding_energy_eV": {"r²SCAN": 536.7, "HSE06": 536.74, "PBEsol": 536.67}, "shifts": [{"from": "the substrate's own line", "eV": {"r²SCAN": 1.47, "HSE06": 1.43, "PBEsol": 1.33}, "initial-state_part_in_r²SCAN_eV": 0.35, "final-state_part_in_r²SCAN_eV": 1.12}], "in_r²SCAN": {"bader_charge_without_and_with_the_hole_e": [-1.32, -0.83], "range_of_the_like_atoms'_initial-state_shifts_from_this_one_eV": [0.0, 0.13], "correction_for_the_hole's_images_already_included_eV": 2.59}}, {"line": "O 1s", "atom": "O5", "which_is": "surface O bonded to 2 Ta, and to Hf of the species", "atoms_like_it_with_itself": 1, "bond_lengths_ang": {"Ta": [2.02, 2.06], "species Hf": [2.1]}, "height_over_the_clean_face's_outermost_heavy_atom_ang": -1.9, "binding_energy_eV": {"r²SCAN": 535.31, "HSE06": 535.37, "PBEsol": 535.38}, "shifts": [{"from": "the substrate's own line", "eV": {"r²SCAN": 0.08, "HSE06": 0.06, "PBEsol": 0.04}, "initial-state_part_in_r²SCAN_eV": -0.13, "final-state_part_in_r²SCAN_eV": 0.21}], "in_r²SCAN": {"bader_charge_without_and_with_the_hole_e": [-1.26, -0.78], "correction_for_the_hole's_images_already_included_eV": 2.49}}], "agreement_of_the_functionals": {"shifts_whose_sign_they_agree_on": 5, "shifts_whose_sign_they_disagree_on": 0, "other_shifts_within_0.1_eV_of_zero_in_one_or_more": 1, "their_mean_span": "0.06 eV, or 3% of the shifts' mean size"}, "clean_face's_top_atoms'_binding_energies_in_r²SCAN_eV": ["O bonded to H and Ta, 1.2 Å deep: 535.55", "O bonded to H and Ta, 0.3 Å deep: 537.35", "O bonded to H and 2 Ta, 1.8 Å deep: 536.95", "O bonded to 2 Ta, 3.0 Å deep: 535.31", "O bonded to 3 Ta, 2.8 Å deep: 535.59"], "structure": {"about": "In Å, with z along the outward normal. The atoms with lines are numbered, and the rest of the species and the slab's nearest atoms follow.", "cell_ang": [[11.128, 0.0, 0.0], [-0.443, 11.412, 0.0], [0.0, 0.0, 25.0]], "atoms": ["Hf1 0.00 0.00 0.00", "Cl2 0.49 -2.39 0.39", "O3 2.00 0.15 -0.02", "O4 -1.79 -0.81 -0.90", "O5 -0.22 0.77 -1.95", "Cl -0.90 0.46 2.13", "H 2.54 -0.64 0.01", "H -2.13 -1.68 -0.66", "H 2.40 1.14 -1.12", "Ta -1.59 -0.35 -2.93", "Ta 0.41 2.73 -2.08", "O 0.22 2.22 -0.10", "H 2.29 -3.98 0.14", "O 2.34 1.80 -1.89", "O -0.03 -1.74 -2.79", "O -1.31 3.25 -2.59", "O 1.03 2.39 -3.86", "O -2.80 1.10 -3.00", "O -2.74 -1.76 -3.40", "H 0.52 2.74 0.65", "O -0.86 0.02 -4.66", "O 2.98 -0.50 -3.05", "O 2.74 -4.69 -0.35", "Ta 2.54 1.18 -3.81"]}, "run_times": ["the ground state of a slab in VASP, in PBEsol and then r²SCAN and then HSE06, with its answer to a field (106 atoms): 2,674 s on 16 vCPUs (AMD EPYC).", "a core hole of a slab in VASP, in PBEsol and then r²SCAN and then HSE06, 5 runs (106 atoms): 885 to 1,728 s each on 16 vCPUs (AMD EPYC)."]}